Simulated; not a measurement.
{"formula": "KAsClF3", "space_group": "P-1", "property": "Bader charges", "method": {"name": "r²SCAN, with Bader's analysis of the density", "program": "our DFT code", "known_error": "In our tests on over 100 crystals, our DFT code's and VASP's mean charges of an element differed by 0.01 e in the median, and by about 0.3 e at most, in perchlorates, where our DFT code's match a calculation with all the electrons."}, "notes": ["A Bader charge is not an oxidation state: in a salt it's usually smaller, and in an alloy it also counts how the atoms share the space.", "Our own script averages the atoms' charges, and gives any maximum of the density on a bond between two like atoms of a non-metal or metalloid to those atoms.", "The remaining notes are on the crystal's structure and ground state.", "The gap of a halide in r²SCAN is typically 25 to 35% too narrow, by our tests."], "values": {"mean_charges_e": {"K": 0.9, "As": 1.97, "Cl": -0.72, "F": -0.72}, "mean_basin_volumes_Å3": {"K": 20.1, "As": 14.9, "Cl": 33.1, "F": 15.3}}, "structure": {"cell": {"a": 4.546, "b": 7.243, "c": 8.028, "alpha": 111.26, "beta": 99.49, "gamma": 104.8}, "sites": [["K", "2i", 0.036, 0.3375, 0.1893], ["As", "2i", 0.3335, 0.1578, 0.7118], ["Cl", "2i", 0.4339, 0.7655, 0.5794], ["F", "2i", 0.2665, 0.1187, 0.9125], ["F", "2i", 0.2551, 0.7503, 0.1815], ["F", "2i", 0.35, 0.4262, 0.8087]], "relaxed_in": "r²SCAN", "starting_structure": "a calculated one from the Open Quantum Materials Database"}, "ground_state": {"method": "r²SCAN", "program": "our DFT code", "energy_above_hull_meV_per_atom": 0, "magnetic_order": "none"}, "run_times": {"this_property": ["Our DFT code, r²SCAN single point with Bader charges (12 atoms, 200 k-points): 7 s on 16 vCPUs (AMD EPYC)."]}}